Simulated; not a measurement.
{"formula": "BaMg2IrGa", "space_group": "P4/mmm", "property": "relaxed structure and formation energy", "method": {"name": "r²SCAN", "program": "dft", "known_error": "On alloys and other crystals with few anions or none in our tests, it missed measured formation enthalpies by 0.05 eV per atom and volumes by 1.5% on average. Its competing phases and elements may have used any of our builds. Put on one zero, their energies agreed within 0.13 meV per atom in nine of ten, but about one magnetic run in fifty ended in another state."}, "notes": ["A learned potential took the relaxation's first steps, and DFT finished it. No distortion of lower symmetry was looked for, except any that an order of spins or orbitals brings, so the crystal may be unstable against one.", "In our tests the cohesive energies of 22 transition metals missed by 0.4 eV per atom on average, and a compound carries its elements' errors in proportion.", "The states at the Fermi level are averaged over about 0.1 eV.", "The formation energy is relative to bcc Ba, hcp Mg, fcc Ir and α-Ga.", "Our list of phases has no other structure of this formula, so none was compared."], "structure": {"cell": {"a": 5.087, "c": 4.859}, "sites": [["Ba", "1a", 0, 0, 0], ["Mg", "2e", 0, 0.5, 0.5], ["Ir", "1d", 0.5, 0.5, 0.5], ["Ga", "1c", 0.5, 0.5, 0]], "relaxed_in": "r²SCAN", "before_relaxation": {"source": "a calculated one from the Open Quantum Materials Database", "space_group": "P4/mmm", "cell": {"a": 5.115, "c": 4.898}, "sites": [["Ba", "1a", 0, 0, 0], ["Mg", "2e", 0, 0.5, 0.5], ["Ir", "1d", 0.5, 0.5, 0.5], ["Ga", "1c", 0.5, 0.5, 0]]}}, "values": {"formation_energy_eV_per_atom": -0.457, "energy_above_hull_meV_per_atom": 0, "cohesive_energy_eV_per_atom": 3.54, "band_gap_eV": 0.0, "states_at_fermi_level_per_eV_per_atom": 0.26, "unenhanced_sommerfeld_coefficient_mJ_per_K2_per_mol_of_atoms": 0.62, "density_g_per_cm3": 5.91, "volume_Å3_per_atom": 25.15, "magnetic_order": "antiferromagnetic", "kind_of_order_is_decided_in_this_method": true, "net_moment_μB_per_formula_unit": 0.0, "formation_energy_with_spin_orbit_eV_per_atom": -0.45, "band_gap_with_spin_orbit_eV": 0.0, "states_at_fermi_level_with_spin_orbit_per_eV_per_atom": null, "dimensions_of_bonding": 3, "is_polar": false, "nearest_neighbours_Å": {"Ir–Ga": 2.43, "Mg–Ir": 2.54, "Ba–Mg": 3.52}, "neighbours": {"Ba": "8 Mg at 3.52 Å and 4 Ga at 3.60 Å [cuboctahedron]", "Mg": "2 Ir at 2.54 Å (180° apart), 4 Ba at 3.52 Å and 4 Ga at 3.52 Å", "Ir": "2 Ga at 2.43 Å and 4 Mg at 2.54 Å", "Ga": "2 Ir at 2.43 Å (180° apart), 8 Mg at 3.52 Å and 4 Ba at 3.60 Å"}, "shortest_distances_of_other_pairs_Å": {"Mg–Mg": 3.6}, "lowest_mixture_of_other_formulas": [{"formula": "Mg3Ir", "space_group": "P6_3cm", "share_of_atoms": 0.373, "formation_energy_eV_per_atom": -0.35, "structure_is_from": "the Materials Project"}, {"formula": "Mg2IrGa", "space_group": "P6_3/mmc", "share_of_atoms": 0.24, "formation_energy_eV_per_atom": -0.508, "structure_is_from": "Alexandria"}, {"formula": "Ba8Ga7", "space_group": "P2_13", "share_of_atoms": 0.2, "formation_energy_eV_per_atom": -0.468, "structure_is_from": "the Materials Project"}, {"formula": "Ba2IrGa", "space_group": "R3m", "share_of_atoms": 0.187, "formation_energy_eV_per_atom": -0.464, "structure_is_from": "OQMD"}], "energy_above_that_mixture_meV_per_atom": -25}, "notes_on_the_results": {"notes": ["The values with spin–orbit coupling rest on a further run, with no atom moved and the spins started along c. All the others leave it out. Its states at the Fermi level have no value with spin–orbit coupling, since the further runs, on their own k-points, don't agree well enough with the ground state.", "The hull is built from a list of measured and predicted phases of these elements, in the same method. Most of those were relaxed by a learned potential and then loosely by DFT, which in a few left the potential's cell as it was. Unlike the crystal, the competing phases and elements weren't searched for opposed orders of spins that no one atom holds, which could lower some of them.", "The relaxed crystal is itself among the listed phases, one from Alexandria.", "Each spin is spread over several atoms or lies between them. The spin density's absolute value adds up to 0.32 μB per formula unit, and the moments within atomic spheres, without their signs, to 0.06. The state that counts as parallel spins has a net moment of 0.25 μB per formula unit. DFT often gives a metal weak moments that the real one lacks, so this one's may not be real.", "Its electrons could fill whole bands, but these overlap the next by at least 0.88 eV."]}, "run_times": {"relaxation_and_ground_state": ["The learned potential PET-MAD, first guess at the structure, which DFT may not use (5 atoms): 10 s on 4 vCPUs (Intel Xeon).", "r²SCAN single point, 23 runs: from 6 s (5 atoms, 128 k-points, spin-polarised, light settings) to 3.9 min (10 atoms, 896 k-points, spin-polarised) on 4 vCPUs, summing to 17 min.", "r²SCAN relaxation, 2 runs (5 atoms, 4 steps): 15 s (686 k-points) and 23 s (288 k-points, spin-polarised) on 4 vCPUs (AMD EPYC).", "r²SCAN single point with band energies (10 atoms, 360 k-points, bands at 170 k-points, spin-polarised): 96 s on 4 vCPUs (Intel Xeon).", "r²SCAN single point with density of states (10 atoms, 64 k-points, 512-point k-mesh for the density of states, spin-polarised): 43 s on 4 vCPUs (Intel Xeon).", "r²SCAN+SOC single point with density of states (10 atoms, 64 k-points, 512-point k-mesh for the density of states): 7.8 min on 4 vCPUs (Intel Xeon).", "Together these used 1.9 vCPU-hours."]}}